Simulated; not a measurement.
{"formula": "YMgPt4Si2", "space_group": "Amm2", "property": "relaxed structure and formation energy", "method": {"name": "r²SCAN", "program": "our DFT code", "known_error": "On alloys and other crystals with few anions or none in our tests, it missed measured formation enthalpies by 0.05 eV per atom and volumes by 1.5% on average. Its competing phases and elements may have used any of our builds. Put on one zero, their energies agreed within 0.13 meV per atom in nine of ten, but about one magnetic run in fifty ended in another state."}, "notes": ["A learned potential took the relaxation's first steps, and DFT finished it. No distortion of lower symmetry was looked for, except any that an order of spins or orbitals brings, so the crystal may be unstable against one.", "The values with spin–orbit coupling rest on a further run, with no atom moved. All the others leave it out. In our tests on six compounds, our DFT code and VASP differed by 0.01 eV per atom on average in the coupling's effect on the formation energy.", "The hull is built from a list of measured and predicted phases of these elements, in the same method. Most of those were relaxed by a learned potential and then loosely by DFT, which in a few left the potential's cell as it was.", "In our tests the cohesive energies of 22 transition metals missed by 0.4 eV per atom on average, and a compound carries its elements' errors in proportion.", "The states at the Fermi level are averaged over about 0.1 eV.", "A label such as Pt1 counts that element's sites, in the structure's order.", "The formation energy is relative to hcp Y (ferromagnetic in r²SCAN, unlike the real metal; the moments lower that metal by about 40 meV per Y atom), hcp Mg, fcc Pt and diamond Si.", "Our list of phases has no other structure of this formula, so none was compared."], "values": {"formation_energy_eV_per_atom": -0.989, "energy_above_hull_meV_per_atom": 74, "cohesive_energy_eV_per_atom": 5.73, "band_gap_eV": 0.0, "states_at_fermi_level_per_eV_per_atom": 0.3, "unenhanced_sommerfeld_coefficient_mJ_per_K2_per_mol_of_atoms": 0.71, "density_g_per_cm3": 11.92, "volume_Å3_per_atom": 16.53, "magnetic_order": "none", "formation_energy_with_spin_orbit_eV_per_atom": -0.963, "band_gap_with_spin_orbit_eV": 0.0, "states_at_fermi_level_with_spin_orbit_per_eV_per_atom": 0.32, "dimensions_of_bonding": 3, "is_polar": true, "nearest_neighbours_Å": {"Pt–Si": 2.42, "Mg–Si": 2.79, "Y–Si": 2.86}, "neighbours": {"Y": "3 Si (1 at 2.86 and 2 at 2.89 Å), 8 Pt (4 at 2.97 and 4 at 3.05 Å), 2 Mg at 3.63 Å and 2 Y at 3.70 Å [2 more Pt at 3.45 Å]", "Mg": "3 Si (1 at 2.79 and 2 at 2.95 Å) and 8 Pt (4 at 2.95 and 4 at 2.98 Å)", "Pt1": "3 Si (1 at 2.42 and 2 at 2.51 Å), 4 Pt (1 at 2.87, 2 at 2.96 and 1 at 2.97 Å), 2 Mg at 2.98 Å and 2 Y at 3.05 Å", "Pt2": "3 Si (1 at 2.49 and 2 at 2.50 Å), 4 Pt (1 at 2.78, 2 at 2.96 and 1 at 2.97 Å), 2 Mg at 2.95 Å and 2 Y at 2.97 Å", "Si1": "6 Pt (2 at 2.49 and 4 at 2.51 Å) and 3 Y (1 at 2.86 and 2 at 2.89 Å)", "Si2": "6 Pt (2 at 2.42 and 4 at 2.50 Å) and 3 Mg (1 at 2.79 and 2 at 2.95 Å)"}, "shortest_distances_of_other_pairs_Å": {"Mg–Mg": 3.7, "Si–Si": 3.7}, "lowest_mixture_of_other_formulas": [{"formula": "Y2Pt7Si4", "space_group": "Pnma", "share_of_atoms": 0.542, "formation_energy_eV_per_atom": -1.094, "structure_is_by_analogy": true}, {"formula": "MgPt", "space_group": "P4/mmm", "share_of_atoms": 0.25, "formation_energy_eV_per_atom": -0.912, "structure_is_by_analogy": true}, {"formula": "YPt2Si2", "space_group": "P4/nmm", "share_of_atoms": 0.208, "formation_energy_eV_per_atom": -1.167, "structure_is_from": "the Materials Project"}], "energy_above_that_mixture_meV_per_atom": 74}, "structure": {"cell": {"a": 7.032, "b": 3.695, "c": 10.18}, "sites": [["Y", "2a", 0, 0, 0], ["Mg", "2b", 0.5, 0, 0.0881], ["Pt", "4c", 0.2042, 0, 0.6924], ["Pt", "4c", 0.3025, 0, 0.4087], ["Si", "2a", 0, 0, 0.2814], ["Si", "2b", 0.5, 0, 0.8143]], "relaxed_in": "r²SCAN", "before_relaxation": {"source": "a calculated one from the Open Quantum Materials Database", "space_group": "Amm2", "cell": {"a": 7.071, "b": 3.733, "c": 10.165}, "sites": [["Y", "2a", 0, 0, 0], ["Mg", "2b", 0.5, 0, 0.0927], ["Pt", "4c", 0.2053, 0, 0.6928], ["Pt", "4c", 0.3026, 0, 0.4101], ["Si", "2a", 0, 0, 0.2817], ["Si", "2b", 0.5, 0, 0.8175]]}}, "notes_on_the_results": {"notes": ["No lower state came from starting with parallel spins."]}, "run_times": {"relaxation_and_ground_state": ["The learned potential PET-MAD, first guess at the structure, which DFT may not use (8 atoms): 14 s on 4 vCPUs (AMD EPYC).", "Our DFT code, r²SCAN single point, 5 runs (8 atoms): from 11 s (240 k-points, light settings) to 28 s (750 k-points) on 4 vCPUs (AMD EPYC), summing to 86 s.", "Our DFT code, r²SCAN relaxation, 2 runs (8 atoms): 13 s (288 k-points, 6 steps) and 13 s (750 k-points, 5 steps) on 16 vCPUs (AMD EPYC).", "Our DFT code, r²SCAN single point with band energies (8 atoms, 384 k-points, bands at 295 k-points): 21 s on 16 vCPUs (AMD EPYC).", "Our DFT code, r²SCAN single point with density of states (8 atoms, 144 k-points, 1,152-point k-mesh for the density of states): 23 s on 4 vCPUs (AMD EPYC).", "Our DFT code, r²SCAN+SOC single point with density of states (8 atoms, 144 k-points, 1,152-point k-mesh for the density of states): 25 s on 16 vCPUs (AMD EPYC).", "Together these used 27 vCPU-minutes."]}}